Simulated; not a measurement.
{"material": "amorphous SiO₂/largely crystalline HfO₂ with an oxide layer of Y, at 3.6×10¹⁴ cations/cm²", "family": "thinner and thicker dipole layers between amorphous silica and largely crystalline hafnia", "design": {"dopant": "Y", "codopant": null, "share": 50, "cations": 4}, "added_cations_1e14_per_cm2": {"Y": 3.63}, "method": "Learned potentials made this structure. NEP89 quenched the two films, and PET-MAD relaxed them, and then, with every mass set to 25 u, melted the middle of the stack at 5000 K, held it at 3200 K for 4.5 ps, cooled it to 1400 K in 9 ps and then to 100 K, and relaxed it. r²SCAN at 500 eV (PAW, Γ point, dipole correction) then relaxed it for up to 12 steps, towards 0.12 eV/Å. Atoms tagged 0 stayed where the potentials put them, and those tagged 2 moved as one body. The undoped stacks' and crystalline oxides' values were calculated beforehand in the DFT code, with the same PAW files. A threshold shift is the vacuum step of a blank, which is the same stack with a layer of HfO₂, less this stack's. The blank's layer has as many cations as this one. What HSE06 adds to the blank is taken from a blank with eight. No cell was tested for whether bonds still join the silica to the hafnia.", "check_against_measurements": "At this dose the method failed its check. With La, Al and Y, mean shifts from the blank were 0.165 V off, where predicting no shift gives 0.166, though the three came out in the measured order. From the stack with no layer, which wasn't the check's zero, they were 0.05 V off. The measured values were interpolated or scaled from other doses, and the other elements and quantities are unchecked at this one. Measured with Y alone, in other stacks: −0.14 V for 0.1 nm of its oxide, and −0.22 V for 0.7 nm (Zheng et al., IEEE Transactions on Electron Devices, 2022).", "limits": "There is no silicon channel, gate metal or fixed charge, and the layer was put at the interface by hand. The potentials have no explicit long-range electrostatics. PET-MAD's energies favour large dipoles more than r²SCAN's do, so it probably exaggerates differences between layers. The slab's free faces can set its gap. The melt's height is fixed by an assumed volume for each oxide, which the added thickness mostly repeats.", "note": "This is one small glass. Its step scatters from glass to glass by 0.6 to 1.2 V, depending on the layer, so only the mean of many is a prediction. A state's shares are as the DFT code divides it among the atoms, and another division would give other shares.", "zero_of_the_shifts": "The blank only adds HfO₂ to HfO₂, which should shift nothing, yet its vacuum step lies 0.21 ± 0.05 V from that of the stack with no layer, for an unknown cause. So the zero of these shifts is unsure by about that much, and those from the blank were mostly more negative than the measured ones. This layer's mean shift is negative from the blank and positive from the stack with no layer, so the calculation doesn't show which way it moves a threshold.", "threshold_shift_of_all_cells_V": {"mean": -0.165, "standard_error": 0.071, "cells": 128, "mean_from_the_stack_with_no_layer": 0.048}, "r2SCAN": {"vacuum_step_hafnia_less_silica_eV": -0.55, "slab_gap_eV": 3.178, "highest_filled_state_shares": {"Si": 0.0, "O": 0.9, "Hf": 0.1, "Y": 0.0}, "lowest_empty_state_shares": {"Si": 0.0, "O": 0.39, "Hf": 0.61, "Y": 0.0}, "threshold_shift_V": -0.994, "largest_force_left_eV_per_angstrom": 0.041, "dopants": {"Y": {"effective_coordination_number": 4.64, "oxygen_bond_angstrom": 2.244, "share_of_its_oxygens_on_Si": 0.13, "share_of_its_oxygens_on_Hf": 0.8}}, "Si_O_Si_bridges": 47, "oxygens_on_one_Si": 2, "O_O_bonds": 0}, "structure_from_the_learned_potentials": {"cell_angstrom": [10.5, 10.5, 28.0], "elements": "Si O Si Si Si O O O O Si O O Si O O O O O Si O O Si O O Si Si O Si O Si O O O O Si O O Si O Si O O O Si Si O Si Si Si O Si O O O Si O O O O O O O O Si O O O O O Si O O O Hf Hf Hf Hf Hf Hf O Hf O Hf O O O O O Hf Hf O O O O Hf O O O Hf O O O O O Hf O O O O Hf Hf Hf Hf O O O O O O O O Hf O Hf O O O Hf O O O O Hf O O O O Hf O Hf O O Hf O O Y Y O O O O Y O Y", "tags": "1111011000111011111000110010011000100100011110010011110001100100001101111212212111112121222112222111121212112122121122111121122111221122222212221111111111", "positions_angstrom": [[0.416, 7.165, 11.311], [1.615, 0.702, 11.543], [6.68, 7.736, 11.954], [2.466, 7.604, 9.448], [8.864, 7.868, 6.372], [10.02, 2.049, 11.977], [1.688, 6.63, 10.453], [5.533, 2.681, 6.71], [7.373, 4.471, 6.07], [2.384, 2.802, 8.925], [3.359, 9.663, 12.589], [9.077, 3.762, 10.334], [4.724, 5.202, 11.838], [10.433, 10.126, 8.601], [4.939, 10.232, 10.526], [8.701, 1.213, 9.81], [9.668, 7.476, 10.288], [3.305, 1.696, 9.668], [8.238, 7.382, 9.478], [9.747, 3.645, 5.421], [7.304, 3.575, 8.514], [9.928, 2.061, 5.801], [5.684, 6.441, 12.259], [0.878, 8.594, 12.008], [4.35, 5.27, 8.83], [6.373, 3.944, 7.22], [2.638, 9.057, 10.163], [0.784, 9.171, 7.589], [3.167, 4.187, 8.711], [1.71, 4.963, 12.945], [3.25, 5.454, 12.48], [6.188, 0.344, 5.691], [8.029, 0.079, 7.536], [1.421, 7.861, 8.274], [1.064, 2.229, 11.493], [2.064, 2.247, 7.462], [4.922, 0.519, 8.044], [5.868, 2.392, 11.789], [10.311, 8.581, 6.452], [8.949, 4.845, 6.203], [3.718, 6.763, 8.909], [1.692, 3.432, 12.357], [7.936, 7.658, 12.912], [8.5, 4.498, 9.042], [4.736, 0.996, 9.56], [1.906, 10.106, 6.905], [2.13, 1.106, 6.329], [8.787, 2.316, 10.996], [5.07, 1.144, 6.544], [5.334, 5.141, 7.561], [4.836, 10.154, 12.146], [5.899, 9.039, 12.61], [5.698, 2.16, 10.201], [7.81, 5.84, 9.55], [7.746, 10.481, 5.931], [3.649, 1.097, 5.745], [9.071, 6.394, 5.697], [4.99, 5.004, 10.269], [5.294, 3.775, 12.443], [9.815, 1.931, 7.43], [0.899, 1.515, 5.33], [5.236, 1.164, 12.662], [9.45, 4.824, 7.76], [9.256, 0.728, 8.369], [8.181, 7.773, 7.857], [7.981, 8.925, 5.491], [1.349, 5.15, 14.474], [7.494, 2.333, 12.021], [8.751, 1.072, 5.214], [2.063, 9.65, 11.592], [7.069, 8.066, 10.393], [1.112, 2.784, 9.932], [1.969, 8.806, 18.89], [7.145, 9.109, 22.357], [5.414, 7.652, 17.22], [8.895, 6.525, 21.258], [5.392, 1.273, 21.256], [1.948, 1.931, 16.919], [5.393, 6.522, 21.259], [9.142, 3.087, 15.73], [7.139, 5.054, 18.716], [0.146, 0.756, 17.121], [9.243, 2.17, 17.481], [10.353, 5.937, 16.976], [1.892, 10.404, 22.727], [8.907, 1.02, 19.18], [0.148, 5.116, 20.779], [1.919, 5.86, 18.922], [0.144, 9.111, 22.358], [1.893, 6.523, 21.263], [0.14, 10.365, 20.774], [1.939, 0.868, 19.1], [5.417, 6.339, 19.111], [3.642, 10.36, 20.772], [0.144, 3.859, 22.36], [7.145, 2.386, 20.968], [1.891, 2.71, 22.784], [8.876, 6.323, 19.109], [8.95, 7.589, 17.345], [3.764, 0.812, 17.04], [5.763, 3.128, 15.654], [8.895, 7.96, 22.785], [8.696, 3.8, 18.603], [5.393, 10.401, 22.728], [7.198, 10.249, 18.599], [0.145, 7.642, 20.968], [1.856, 2.16, 15.137], [3.697, 8.655, 17.01], [8.892, 10.402, 22.733], [3.635, 10.025, 18.634], [8.895, 1.274, 21.258], [3.644, 9.109, 22.356], [0.268, 9.967, 18.679], [1.893, 7.963, 22.786], [5.41, 1.036, 19.116], [0.371, 5.888, 12.338], [7.146, 10.359, 20.772], [3.643, 7.635, 20.971], [5.505, 9.044, 18.76], [7.687, 4.587, 14.15], [5.769, 7.554, 15.167], [5.207, 2.204, 17.362], [0.143, 2.393, 20.965], [7.427, 8.646, 14.67], [3.383, 3.312, 17.607], [7.144, 7.636, 20.969], [8.89, 5.151, 22.73], [3.831, 4.959, 18.593], [8.868, 9.038, 18.847], [0.161, 8.568, 17.118], [5.394, 2.709, 22.782], [3.64, 5.108, 20.776], [0.01, 4.91, 18.665], [7.234, 1.342, 17.171], [7.141, 5.11, 20.774], [3.643, 2.386, 20.969], [5.392, 5.151, 22.732], [3.642, 3.858, 22.36], [8.895, 2.71, 22.785], [1.891, 1.275, 21.254], [0.57, 3.23, 17.863], [5.394, 7.96, 22.783], [7.144, 3.857, 22.358], [1.893, 5.152, 22.739], [7.055, 6.034, 16.985], [7.52, 2.219, 14.638], [9.644, 5.234, 14.887], [4.019, 6.042, 16.932], [8.878, 7.392, 15.319], [5.621, 3.783, 18.605], [7.253, 8.835, 16.902], [5.985, 5.282, 15.035], [7.631, 0.061, 14.503], [1.962, 7.369, 17.166]]}, "structure_after_r2SCAN": {"cell_angstrom": [10.5, 10.5, 28.0], "elements": "Si O Si Si Si O O O O Si O O Si O O O O O Si O O Si O O Si Si O Si O Si O O O O Si O O Si O Si O O O Si Si O Si Si Si O Si O O O Si O O O O O O O O Si O O O O O Si O O O Hf Hf Hf Hf Hf Hf O Hf O Hf O O O O O Hf Hf O O O O Hf O O O Hf O O O O O Hf O O O O Hf Hf Hf Hf O O O O O O O O Hf O Hf O O O Hf O O O O Hf O O O O Hf O Hf O O Hf O O Y Y O O O O Y O Y", "tags": "1111011000111011111000110010011000100100011110010011110001100100001101111212212111112121222112222111121212112122121122111121122111221122222212221111111111", "positions_angstrom": [[0.47, 7.066, 11.36], [1.631, 0.629, 11.548], [6.876, 7.755, 11.991], [2.454, 7.572, 9.448], [8.864, 7.868, 6.372], [10.124, 2.105, 12.019], [1.687, 6.562, 10.413], [5.533, 2.681, 6.71], [7.373, 4.471, 6.07], [2.384, 2.802, 8.925], [3.409, 9.6, 12.6], [9.101, 3.764, 10.332], [5.009, 5.174, 11.771], [10.433, 10.126, 8.601], [4.913, 10.197, 10.518], [8.78, 1.209, 9.834], [9.73, 7.365, 10.308], [3.356, 1.743, 9.681], [8.294, 7.366, 9.485], [9.747, 3.645, 5.421], [7.304, 3.575, 8.514], [9.928, 2.061, 5.801], [6.014, 6.35, 12.257], [0.929, 8.507, 12.045], [4.35, 5.27, 8.83], [6.373, 3.944, 7.22], [2.639, 9.005, 10.184], [0.784, 9.171, 7.589], [3.167, 4.187, 8.711], [2.06, 4.903, 12.814], [3.487, 5.468, 12.216], [6.188, 0.344, 5.691], [8.029, 0.079, 7.536], [1.421, 7.861, 8.274], [1.171, 2.182, 11.474], [2.064, 2.247, 7.462], [4.922, 0.519, 8.044], [5.996, 2.296, 11.851], [10.311, 8.581, 6.452], [8.949, 4.845, 6.203], [3.718, 6.763, 8.909], [1.932, 3.362, 12.252], [8.252, 7.683, 12.781], [8.501, 4.495, 9.043], [4.77, 0.99, 9.581], [1.906, 10.106, 6.905], [2.13, 1.106, 6.329], [8.883, 2.318, 11.007], [5.07, 1.144, 6.544], [5.334, 5.141, 7.561], [4.894, 10.079, 12.145], [5.956, 8.962, 12.577], [5.784, 2.09, 10.252], [7.815, 5.838, 9.541], [7.746, 10.481, 5.931], [3.649, 1.097, 5.745], [9.071, 6.394, 5.697], [5.154, 4.994, 10.186], [5.541, 3.758, 12.424], [9.815, 1.931, 7.43], [0.899, 1.515, 5.33], [5.326, 1.072, 12.667], [9.45, 4.824, 7.76], [9.256, 0.728, 8.369], [8.181, 7.773, 7.857], [7.981, 8.925, 5.491], [1.997, 5.029, 14.376], [7.627, 2.22, 12.052], [8.751, 1.072, 5.214], [2.102, 9.578, 11.626], [7.174, 8.099, 10.404], [1.102, 2.719, 9.911], [3.135, 8.591, 18.816], [8.384, 8.866, 22.274], [6.609, 7.414, 17.223], [10.134, 6.282, 21.175], [6.631, 1.03, 21.172], [3.153, 1.743, 16.761], [6.632, 6.279, 21.176], [10.15, 2.874, 15.6], [8.378, 4.836, 18.622], [1.357, 0.57, 16.977], [10.428, 1.965, 17.342], [11.501, 5.784, 16.922], [3.13, 10.161, 22.644], [10.162, 0.8, 19.062], [1.387, 4.873, 20.696], [3.139, 5.62, 18.821], [1.383, 8.869, 22.275], [3.132, 6.28, 21.18], [1.379, 10.122, 20.691], [3.142, 0.646, 19.024], [6.652, 6.108, 19.017], [4.88, 10.118, 20.688], [1.383, 3.616, 22.277], [8.384, 2.143, 20.885], [3.13, 2.467, 22.7], [10.081, 6.116, 19.028], [10.146, 7.426, 17.256], [4.948, 0.566, 16.962], [6.801, 2.88, 15.556], [10.134, 7.718, 22.702], [9.916, 3.576, 18.501], [6.632, 10.159, 22.645], [8.386, 10.044, 18.529], [1.384, 7.399, 20.885], [3.18, 2.121, 15.013], [4.893, 8.386, 16.997], [10.13, 10.159, 22.649], [4.816, 9.8, 18.57], [10.134, 1.031, 21.174], [4.883, 8.866, 22.273], [1.462, 9.803, 18.58], [3.132, 7.72, 22.703], [6.62, 0.81, 19.043], [0.616, 5.795, 12.412], [8.384, 10.116, 20.689], [4.882, 7.392, 20.887], [6.701, 8.824, 18.732], [8.533, 4.404, 14.028], [6.841, 7.319, 15.164], [6.388, 1.961, 17.299], [1.382, 2.15, 20.882], [8.44, 8.477, 14.648], [4.571, 3.049, 17.616], [8.383, 7.393, 20.886], [10.129, 4.908, 22.646], [5.052, 4.702, 18.527], [10.065, 8.826, 18.755], [1.354, 8.398, 17.01], [6.632, 2.467, 22.699], [4.879, 4.866, 20.693], [1.217, 4.695, 18.567], [8.41, 1.116, 17.099], [8.38, 4.867, 20.691], [4.882, 2.144, 20.885], [6.63, 4.908, 22.649], [4.881, 3.615, 22.276], [10.134, 2.467, 22.702], [3.13, 1.032, 21.171], [1.747, 3.054, 17.67], [6.633, 7.718, 22.7], [8.383, 3.614, 22.274], [3.132, 4.91, 22.656], [8.324, 5.786, 16.858], [8.522, 2.047, 14.473], [10.406, 5.074, 14.945], [5.25, 5.75, 16.837], [9.977, 7.311, 15.173], [6.859, 3.565, 18.483], [8.388, 8.639, 16.852], [6.82, 5.049, 14.957], [8.517, -0.115, 14.333], [3.119, 7.156, 17.111]]}, "run_times": ["melt and quench of 2 cells with the learned potential PET-MAD, 64 runs (154 atoms): 2,004 to 4,438 s each on 4 vCPUs (AMD EPYC, Intel Xeon).", "r²SCAN relaxation, 128 runs (154 atoms): 98 to 738 s each on 16 vCPUs (AMD EPYC, Intel Xeon).", "HSE06 single point, 4 runs (154 atoms): 364 to 607 s each on 16 vCPUs (AMD EPYC)."]}